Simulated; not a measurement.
{"series": "Core levels after adsorption of Zr(NMe2)4 on hydroxylated crystalline oxides", "what_changes": "the oxide", "about": "These values are gathered from the members' own records, and the series may have further members that aren't given here. A pair of members is compared in the methods that have both. The methods disagree on it if two put it in opposite orders, each by more than any stated margin, and it's otherwise too close to tell if one is within that margin. Signs are counted likewise. A percentage is null where the mean size is within the margin. Agreement between methods doesn't show that they're right.", "quantities": [{"quantity": "Zr 3d5/2 binding energy from the clean face's vacuum level, in eV", "methods_and_checks": ["Plane-wave PAW DFT in VASP 6.6.1, as the difference of total energies with and without a core hole, corrected on a surface for the hole's periodic images. Each functional takes the same structure, which r²SCAN+rVV10 in our DFT code relaxed, mostly from a learned potential's proposal. Each element's binding energies are tied to one measured line, so the functionals' agreement on their size shows little, and it's their changes between members that test them. The runs have a frozen core, and on our test molecules r²SCAN's 2p shifts of Al, Si, P and S were on average 6 to 7% larger than all-electron PySCF's, by up to 0.6 eV, and some metals' were off by as large a share or more. A small shift whose initial- and final-state parts nearly cancel can be off by a larger one. A member with unlike atoms of an element gives the sort that its note names. Unless the quantity names an element, that atom can be of another element from one member to the next, as the one that binds comes first. Outside metals each face has its own zero, its vacuum level, so a change of binding energy between faces includes that of their potentials, and spectra wouldn't show it as it stands. Members can differ in their site and coverage, and their own records have the known errors."], "members": [{"member": "hydroxylated α-Al₂O₃(0001), with 15.3 bridging OH per nm²", "note": "3d5/2 of Zr in Zr(NMe2)4, bonded to 4 N, and to O of the surface; its sort is unchecked against measurements", "r²SCAN": 184.8, "HSE06": 184.82, "PBEsol": 184.5}, {"member": "α-cristobalite SiO₂(101) with 4.9 single silanols per nm²", "note": "3d5/2 of Zr in Zr(NMe2)4 (which has no bond to the surface), bonded to 4 N; its sort is unchecked against measurements", "r²SCAN": 186.02, "HSE06": 186.04, "PBEsol": 185.71}, {"member": "hydroxylated monoclinic ZrO₂(-111), with 4.5 bridging OH per nm²", "note": "3d5/2 of Zr in Zr(NMe2)4, bonded to 4 N, and to 2 O of the surface; its sort is unchecked against measurements", "r²SCAN": 185.57, "HSE06": 185.57, "PBEsol": 185.25}, {"member": "hydroxylated monoclinic HfO₂(-111), with 2.3 terminal OH and 2.3 bridging OH per nm²", "note": "3d5/2 of Zr in Zr(NMe2)4, bonded to 4 N, and to 2 O of the surface; its sort is unchecked against measurements", "r²SCAN": 186.05, "HSE06": 186.07, "PBEsol": 185.7}], "agreement": {"margin": 0.1, "all methods": {"on_each_member's_sign": {"agree": 4, "disagree": 0}, "on_each_pair's_order": {"agree": 5, "disagree": 0, "too_close_to_tell": 1}}, "HSE06 against r²SCAN": {"on_each_member's_sign": {"agree": 4, "disagree": 0}, "on_each_pair's_order": {"agree": 5, "disagree": 0, "too_close_to_tell": 1}, "mean_difference": 0.015, "mean_absolute_difference_as_percent_of_the_mean_size": 0.0, "mean_absolute_difference_in_changes_between_members_as_percent_of_their_mean_size": 1.4}, "PBEsol against r²SCAN": {"on_each_member's_sign": {"agree": 4, "disagree": 0}, "on_each_pair's_order": {"agree": 5, "disagree": 0, "too_close_to_tell": 1}, "mean_difference": -0.32, "mean_absolute_difference_as_percent_of_the_mean_size": 0.2, "mean_absolute_difference_in_changes_between_members_as_percent_of_their_mean_size": 3.8}}}, {"quantity": "shift from free Zr(NMe2)4's Zr bonded to 4 N, in eV", "methods_and_checks": ["Plane-wave PAW DFT in VASP 6.6.1, as the difference of total energies with and without a core hole, corrected on a surface for the hole's periodic images. Each functional takes the same structure, which r²SCAN+rVV10 in our DFT code relaxed, mostly from a learned potential's proposal. Each element's binding energies are tied to one measured line, so the functionals' agreement on their size shows little, and it's their changes between members that test them. The runs have a frozen core, and on our test molecules r²SCAN's 2p shifts of Al, Si, P and S were on average 6 to 7% larger than all-electron PySCF's, by up to 0.6 eV, and some metals' were off by as large a share or more. A small shift whose initial- and final-state parts nearly cancel can be off by a larger one. A member with unlike atoms of an element gives the sort that its note names. Unless the quantity names an element, that atom can be of another element from one member to the next, as the one that binds comes first. Outside metals each face has its own zero, its vacuum level, so a change of binding energy between faces includes that of their potentials, and spectra wouldn't show it as it stands. Members can differ in their site and coverage, and their own records have the known errors."], "members": [{"member": "hydroxylated α-Al₂O₃(0001), with 15.3 bridging OH per nm²", "note": "3d5/2 of Zr in Zr(NMe2)4, bonded to 4 N, and to O of the surface; counted from free Zr(NMe2)4's Zr bonded to 4 N; its sort is unchecked against measurements", "r²SCAN": -0.42, "HSE06": -0.4, "PBEsol": -0.43}, {"member": "α-cristobalite SiO₂(101) with 4.9 single silanols per nm²", "note": "3d5/2 of Zr in Zr(NMe2)4 (which has no bond to the surface), bonded to 4 N; counted from free Zr(NMe2)4's Zr bonded to 4 N; its sort is unchecked against measurements", "r²SCAN": 0.8, "HSE06": 0.82, "PBEsol": 0.78}, {"member": "hydroxylated monoclinic ZrO₂(-111), with 4.5 bridging OH per nm²", "note": "3d5/2 of Zr in Zr(NMe2)4, bonded to 4 N, and to 2 O of the surface; counted from free Zr(NMe2)4's Zr bonded to 4 N; its sort is unchecked against measurements", "r²SCAN": 0.35, "HSE06": 0.35, "PBEsol": 0.32}, {"member": "hydroxylated monoclinic HfO₂(-111), with 2.3 terminal OH and 2.3 bridging OH per nm²", "note": "3d5/2 of Zr in Zr(NMe2)4, bonded to 4 N, and to 2 O of the surface; counted from free Zr(NMe2)4's Zr bonded to 4 N; its sort is unchecked against measurements", "r²SCAN": 0.83, "HSE06": 0.85, "PBEsol": 0.77}], "agreement": {"margin": 0.1, "all methods": {"on_each_member's_sign": {"agree": 4, "disagree": 0}, "on_each_pair's_order": {"agree": 5, "disagree": 0, "too_close_to_tell": 1}}, "HSE06 against r²SCAN": {"on_each_member's_sign": {"agree": 4, "disagree": 0}, "on_each_pair's_order": {"agree": 5, "disagree": 0, "too_close_to_tell": 1}, "mean_difference": 0.015, "mean_absolute_difference_as_percent_of_the_mean_size": 2.5, "mean_absolute_difference_in_changes_between_members_as_percent_of_their_mean_size": 1.4}, "PBEsol against r²SCAN": {"on_each_member's_sign": {"agree": 4, "disagree": 0}, "on_each_pair's_order": {"agree": 5, "disagree": 0, "too_close_to_tell": 1}, "mean_difference": -0.03, "mean_absolute_difference_as_percent_of_the_mean_size": 5.0, "mean_absolute_difference_in_changes_between_members_as_percent_of_their_mean_size": 3.8}}}, {"quantity": "N 1s binding energy from the clean face's vacuum level, in eV", "methods_and_checks": ["Plane-wave PAW DFT in VASP 6.6.1, as the difference of total energies with and without a core hole, corrected on a surface for the hole's periodic images. Each functional takes the same structure, which r²SCAN+rVV10 in our DFT code relaxed, mostly from a learned potential's proposal. Each element's binding energies are tied to one measured line, so the functionals' agreement on their size shows little, and it's their changes between members that test them. The runs have a frozen core, and on our test molecules r²SCAN's 2p shifts of Al, Si, P and S were on average 6 to 7% larger than all-electron PySCF's, by up to 0.6 eV, and some metals' were off by as large a share or more. A small shift whose initial- and final-state parts nearly cancel can be off by a larger one. A member with unlike atoms of an element gives the sort that its note names. Unless the quantity names an element, that atom can be of another element from one member to the next, as the one that binds comes first. Outside metals each face has its own zero, its vacuum level, so a change of binding energy between faces includes that of their potentials, and spectra wouldn't show it as it stands. Members can differ in their site and coverage, and their own records have the known errors."], "members": [{"member": "hydroxylated α-Al₂O₃(0001), with 15.3 bridging OH per nm²", "note": "1s of N in Zr(NMe2)4, bonded to 2 C and Zr; the mean of 1 at 401.50 and 3 at 401.93 in r²SCAN; its sort is unchecked against measurements", "r²SCAN": 401.82, "HSE06": 401.85, "PBEsol": 402.01}, {"member": "α-cristobalite SiO₂(101) with 4.9 single silanols per nm²", "note": "1s of N in Zr(NMe2)4 (which has no bond to the surface), bonded to 2 C and Zr; its sort is unchecked against measurements", "r²SCAN": 403.52, "HSE06": 403.57, "PBEsol": 403.67}, {"member": "hydroxylated monoclinic ZrO₂(-111), with 4.5 bridging OH per nm²", "note": "1s of N in Zr(NMe2)4, bonded to 2 C and Zr, and to Zr of the surface; its sort is unchecked against measurements", "r²SCAN": 402.39, "HSE06": 402.47, "PBEsol": 402.57}, {"member": "hydroxylated monoclinic HfO₂(-111), with 2.3 terminal OH and 2.3 bridging OH per nm²", "note": "1s of N in Zr(NMe2)4, bonded to 2 C and Zr, and to Hf of the surface; its sort is unchecked against measurements", "r²SCAN": 402.75, "HSE06": 402.84, "PBEsol": 402.93}], "agreement": {"margin": 0.1, "all methods": {"on_each_member's_sign": {"agree": 4, "disagree": 0}, "on_each_pair's_order": {"agree": 6, "disagree": 0}}, "HSE06 against r²SCAN": {"on_each_member's_sign": {"agree": 4, "disagree": 0}, "on_each_pair's_order": {"agree": 6, "disagree": 0}, "mean_difference": 0.0625, "mean_absolute_difference_as_percent_of_the_mean_size": 0.0, "mean_absolute_difference_in_changes_between_members_as_percent_of_their_mean_size": 3.8}, "PBEsol against r²SCAN": {"on_each_member's_sign": {"agree": 4, "disagree": 0}, "on_each_pair's_order": {"agree": 6, "disagree": 0}, "mean_difference": 0.175, "mean_absolute_difference_as_percent_of_the_mean_size": 0.0, "mean_absolute_difference_in_changes_between_members_as_percent_of_their_mean_size": 2.2}}}, {"quantity": "shift from free Zr(NMe2)4's N bonded to 2 C and Zr, in eV", "methods_and_checks": ["Plane-wave PAW DFT in VASP 6.6.1, as the difference of total energies with and without a core hole, corrected on a surface for the hole's periodic images. Each functional takes the same structure, which r²SCAN+rVV10 in our DFT code relaxed, mostly from a learned potential's proposal. Each element's binding energies are tied to one measured line, so the functionals' agreement on their size shows little, and it's their changes between members that test them. The runs have a frozen core, and on our test molecules r²SCAN's 2p shifts of Al, Si, P and S were on average 6 to 7% larger than all-electron PySCF's, by up to 0.6 eV, and some metals' were off by as large a share or more. A small shift whose initial- and final-state parts nearly cancel can be off by a larger one. A member with unlike atoms of an element gives the sort that its note names. Unless the quantity names an element, that atom can be of another element from one member to the next, as the one that binds comes first. Outside metals each face has its own zero, its vacuum level, so a change of binding energy between faces includes that of their potentials, and spectra wouldn't show it as it stands. Members can differ in their site and coverage, and their own records have the known errors."], "members": [{"member": "hydroxylated α-Al₂O₃(0001), with 15.3 bridging OH per nm²", "note": "1s of N in Zr(NMe2)4, bonded to 2 C and Zr; the mean of 1 at -1.35 and 3 at -0.92 in r²SCAN; counted from free Zr(NMe2)4's N bonded to 2 C and Zr; its sort is unchecked against measurements", "r²SCAN": -1.02, "HSE06": -1.03, "PBEsol": -1.01}, {"member": "α-cristobalite SiO₂(101) with 4.9 single silanols per nm²", "note": "1s of N in Zr(NMe2)4 (which has no bond to the surface), bonded to 2 C and Zr; counted from free Zr(NMe2)4's N bonded to 2 C and Zr; its sort is unchecked against measurements", "r²SCAN": 0.68, "HSE06": 0.69, "PBEsol": 0.66}, {"member": "hydroxylated monoclinic ZrO₂(-111), with 4.5 bridging OH per nm²", "note": "1s of N in Zr(NMe2)4, bonded to 2 C and Zr, and to Zr of the surface; counted from free Zr(NMe2)4's N bonded to 2 C and Zr; its sort is unchecked against measurements", "r²SCAN": -0.45, "HSE06": -0.4, "PBEsol": -0.44}, {"member": "hydroxylated monoclinic HfO₂(-111), with 2.3 terminal OH and 2.3 bridging OH per nm²", "note": "1s of N in Zr(NMe2)4, bonded to 2 C and Zr, and to Hf of the surface; counted from free Zr(NMe2)4's N bonded to 2 C and Zr; its sort is unchecked against measurements", "r²SCAN": -0.09, "HSE06": -0.04, "PBEsol": -0.09}], "agreement": {"margin": 0.1, "all methods": {"on_each_member's_sign": {"agree": 3, "disagree": 0, "too_close_to_tell": 1}, "on_each_pair's_order": {"agree": 6, "disagree": 0}}, "HSE06 against r²SCAN": {"on_each_member's_sign": {"agree": 3, "disagree": 0, "too_close_to_tell": 1}, "on_each_pair's_order": {"agree": 6, "disagree": 0}, "mean_difference": 0.025, "mean_absolute_difference_as_percent_of_the_mean_size": 5.4, "mean_absolute_difference_in_changes_between_members_as_percent_of_their_mean_size": 4.0}, "PBEsol against r²SCAN": {"on_each_member's_sign": {"agree": 3, "disagree": 0, "too_close_to_tell": 1}, "on_each_pair's_order": {"agree": 6, "disagree": 0}, "mean_difference": 0.0, "mean_absolute_difference_as_percent_of_the_mean_size": 1.8, "mean_absolute_difference_in_changes_between_members_as_percent_of_their_mean_size": 1.8}}}, {"quantity": "C 1s binding energy from the clean face's vacuum level, in eV", "methods_and_checks": ["Plane-wave PAW DFT in VASP 6.6.1, as the difference of total energies with and without a core hole, corrected on a surface for the hole's periodic images. Each functional takes the same structure, which r²SCAN+rVV10 in our DFT code relaxed, mostly from a learned potential's proposal. Each element's binding energies are tied to one measured line, so the functionals' agreement on their size shows little, and it's their changes between members that test them. The runs have a frozen core, and on our test molecules r²SCAN's 2p shifts of Al, Si, P and S were on average 6 to 7% larger than all-electron PySCF's, by up to 0.6 eV, and some metals' were off by as large a share or more. A small shift whose initial- and final-state parts nearly cancel can be off by a larger one. A member with unlike atoms of an element gives the sort that its note names. Unless the quantity names an element, that atom can be of another element from one member to the next, as the one that binds comes first. Outside metals each face has its own zero, its vacuum level, so a change of binding energy between faces includes that of their potentials, and spectra wouldn't show it as it stands. Members can differ in their site and coverage, and their own records have the known errors."], "members": [{"member": "hydroxylated α-Al₂O₃(0001), with 15.3 bridging OH per nm²", "note": "1s of C in Zr(NMe2)4, bonded to 3 H and N; its sort is unchecked against measurements", "r²SCAN": 289.68, "HSE06": 289.69, "PBEsol": 289.66}, {"member": "α-cristobalite SiO₂(101) with 4.9 single silanols per nm²", "note": "1s of C in Zr(NMe2)4 (which has no bond to the surface), bonded to 3 H and N; its sort is unchecked against measurements", "r²SCAN": 291.28, "HSE06": 291.32, "PBEsol": 291.21}, {"member": "hydroxylated monoclinic ZrO₂(-111), with 4.5 bridging OH per nm²", "note": "1s of C in Zr(NMe2)4, bonded to 3 H and N; the mean of 7 at 289.86 and 1 at 290.55 in r²SCAN; its sort is unchecked against measurements", "r²SCAN": 289.95, "HSE06": 289.97, "PBEsol": 289.92}, {"member": "hydroxylated monoclinic HfO₂(-111), with 2.3 terminal OH and 2.3 bridging OH per nm²", "note": "1s of C in Zr(NMe2)4, bonded to 3 H and N; its sort is unchecked against measurements", "r²SCAN": 290.08, "HSE06": 290.12, "PBEsol": 290.04}], "agreement": {"margin": 0.1, "all methods": {"on_each_member's_sign": {"agree": 4, "disagree": 0}, "on_each_pair's_order": {"agree": 6, "disagree": 0}}, "HSE06 against r²SCAN": {"on_each_member's_sign": {"agree": 4, "disagree": 0}, "on_each_pair's_order": {"agree": 6, "disagree": 0}, "mean_difference": 0.0275, "mean_absolute_difference_as_percent_of_the_mean_size": 0.0, "mean_absolute_difference_in_changes_between_members_as_percent_of_their_mean_size": 2.2}, "PBEsol against r²SCAN": {"on_each_member's_sign": {"agree": 4, "disagree": 0}, "on_each_pair's_order": {"agree": 6, "disagree": 0}, "mean_difference": -0.04, "mean_absolute_difference_as_percent_of_the_mean_size": 0.0, "mean_absolute_difference_in_changes_between_members_as_percent_of_their_mean_size": 3.2}}}, {"quantity": "shift from free Zr(NMe2)4's C bonded to 3 H and N, in eV", "methods_and_checks": ["Plane-wave PAW DFT in VASP 6.6.1, as the difference of total energies with and without a core hole, corrected on a surface for the hole's periodic images. Each functional takes the same structure, which r²SCAN+rVV10 in our DFT code relaxed, mostly from a learned potential's proposal. Each element's binding energies are tied to one measured line, so the functionals' agreement on their size shows little, and it's their changes between members that test them. The runs have a frozen core, and on our test molecules r²SCAN's 2p shifts of Al, Si, P and S were on average 6 to 7% larger than all-electron PySCF's, by up to 0.6 eV, and some metals' were off by as large a share or more. A small shift whose initial- and final-state parts nearly cancel can be off by a larger one. A member with unlike atoms of an element gives the sort that its note names. Unless the quantity names an element, that atom can be of another element from one member to the next, as the one that binds comes first. Outside metals each face has its own zero, its vacuum level, so a change of binding energy between faces includes that of their potentials, and spectra wouldn't show it as it stands. Members can differ in their site and coverage, and their own records have the known errors."], "members": [{"member": "hydroxylated α-Al₂O₃(0001), with 15.3 bridging OH per nm²", "note": "1s of C in Zr(NMe2)4, bonded to 3 H and N; counted from free Zr(NMe2)4's C bonded to 3 H and N (the mean of 8 such atoms, at 290.89 eV in r²SCAN, which lie from 290.81 to 290.98); its sort is unchecked against measurements", "r²SCAN": -1.21, "HSE06": -1.23, "PBEsol": -1.21}, {"member": "α-cristobalite SiO₂(101) with 4.9 single silanols per nm²", "note": "1s of C in Zr(NMe2)4 (which has no bond to the surface), bonded to 3 H and N; counted from free Zr(NMe2)4's C bonded to 3 H and N (the mean of 8 such atoms, at 290.89 eV in r²SCAN, which lie from 290.81 to 290.98); its sort is unchecked against measurements", "r²SCAN": 0.39, "HSE06": 0.4, "PBEsol": 0.35}, {"member": "hydroxylated monoclinic ZrO₂(-111), with 4.5 bridging OH per nm²", "note": "1s of C in Zr(NMe2)4, bonded to 3 H and N; the mean of 7 at -1.03 and 1 at -0.34 in r²SCAN; counted from free Zr(NMe2)4's C bonded to 3 H and N (the mean of 8 such atoms, at 290.89 eV in r²SCAN, which lie from 290.81 to 290.98); its sort is unchecked against measurements", "r²SCAN": -0.95, "HSE06": -0.95, "PBEsol": -0.95}, {"member": "hydroxylated monoclinic HfO₂(-111), with 2.3 terminal OH and 2.3 bridging OH per nm²", "note": "1s of C in Zr(NMe2)4, bonded to 3 H and N; counted from free Zr(NMe2)4's C bonded to 3 H and N (the mean of 8 such atoms, at 290.89 eV in r²SCAN, which lie from 290.81 to 290.98); its sort is unchecked against measurements", "r²SCAN": -0.81, "HSE06": -0.8, "PBEsol": -0.83}], "agreement": {"margin": 0.1, "all methods": {"on_each_member's_sign": {"agree": 4, "disagree": 0}, "on_each_pair's_order": {"agree": 6, "disagree": 0}}, "HSE06 against r²SCAN": {"on_each_member's_sign": {"agree": 4, "disagree": 0}, "on_each_pair's_order": {"agree": 6, "disagree": 0}, "mean_difference": 0.0, "mean_absolute_difference_as_percent_of_the_mean_size": 1.2, "mean_absolute_difference_in_changes_between_members_as_percent_of_their_mean_size": 2.0}, "PBEsol against r²SCAN": {"on_each_member's_sign": {"agree": 4, "disagree": 0}, "on_each_pair's_order": {"agree": 6, "disagree": 0}, "mean_difference": -0.015, "mean_absolute_difference_as_percent_of_the_mean_size": 1.8, "mean_absolute_difference_in_changes_between_members_as_percent_of_their_mean_size": 2.8}}}, {"quantity": "shift from the substrate's own line, of a surface atom that the species has changed, in eV", "methods_and_checks": ["Plane-wave PAW DFT in VASP 6.6.1, as the difference of total energies with and without a core hole, corrected on a surface for the hole's periodic images. Each functional takes the same structure, which r²SCAN+rVV10 in our DFT code relaxed, mostly from a learned potential's proposal. Each element's binding energies are tied to one measured line, so the functionals' agreement on their size shows little, and it's their changes between members that test them. The runs have a frozen core, and on our test molecules r²SCAN's 2p shifts of Al, Si, P and S were on average 6 to 7% larger than all-electron PySCF's, by up to 0.6 eV, and some metals' were off by as large a share or more. A small shift whose initial- and final-state parts nearly cancel can be off by a larger one. A member with unlike atoms of an element gives the sort that its note names. Unless the quantity names an element, that atom can be of another element from one member to the next, as the one that binds comes first. Outside metals each face has its own zero, its vacuum level, so a change of binding energy between faces includes that of their potentials, and spectra wouldn't show it as it stands. Members can differ in their site and coverage, and their own records have the known errors."], "members": [{"member": "hydroxylated α-Al₂O₃(0001), with 15.3 bridging OH per nm²", "note": "1s of surface O bonded to H and 2 Al, and to Zr of the species; its sort is unchecked against measurements", "r²SCAN": 1.47, "HSE06": 1.52, "PBEsol": 1.31}, {"member": "hydroxylated monoclinic ZrO₂(-111), with 4.5 bridging OH per nm²", "note": "3d5/2 of surface Zr bonded to 6 O, and to N of the species; the mean of 1 at -0.09 and 1 at 0.24 in r²SCAN; its sort is unchecked against measurements", "r²SCAN": 0.07, "HSE06": 0.1, "PBEsol": 0.06}, {"member": "hydroxylated monoclinic HfO₂(-111), with 2.3 terminal OH and 2.3 bridging OH per nm²", "note": "4f7/2 of surface Hf bonded to 6 O, and to N of the species; its sort is unchecked against measurements", "r²SCAN": -0.06, "HSE06": -0.04, "PBEsol": -0.07}], "agreement": {"margin": 0.1, "all methods": {"on_each_member's_sign": {"agree": 1, "disagree": 0, "too_close_to_tell": 2}, "on_each_pair's_order": {"agree": 3, "disagree": 0}}, "HSE06 against r²SCAN": {"on_each_member's_sign": {"agree": 1, "disagree": 0, "too_close_to_tell": 2}, "on_each_pair's_order": {"agree": 3, "disagree": 0}, "mean_difference": 0.0333, "mean_absolute_difference_as_percent_of_the_mean_size": 6.3, "mean_absolute_difference_in_changes_between_members_as_percent_of_their_mean_size": 2.0}, "PBEsol against r²SCAN": {"on_each_member's_sign": {"agree": 1, "disagree": 0, "too_close_to_tell": 2}, "on_each_pair's_order": {"agree": 3, "disagree": 0}, "mean_difference": -0.06, "mean_absolute_difference_as_percent_of_the_mean_size": 11.2, "mean_absolute_difference_in_changes_between_members_as_percent_of_their_mean_size": 9.8}}}]}